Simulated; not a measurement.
{"formula": "Y6Co2Pd", "space_group": "Immm", "property": "plasma frequency and Fermi velocity", "method": {"name": "r²SCAN", "program": "The DFT code and BoltzTraP2 26.3.1", "known_error": "In our tests on 28 metals, its plasma frequencies missed the measured ones by 13% in the median and were mostly too high, most of all in the magnets Fe and FeSn, at 1.7 and 2.6 times the measured."}, "notes": ["BoltzTraP2 interpolated the bands from 591 irreducible k-points. The sums over the Fermi surface are at 300 K, without spin–orbit coupling. The plasma frequency is Drude's, unscreened. All electrons are taken to have one mean free path λ, which isn't calculated. Correlations that make electrons heavier are left out.", "These are the figures of the magnetic order that is given, and can change much with that order.", "The remaining notes are on the crystal's structure and ground state.", "r²SCAN puts the magnetic metals Cr, Fe and Co too low in energy beside many of their compounds, so one that has been made can seem unstable, most of all where that element is among its competing phases.", "r²SCAN can give a metal moments that are too large, or that the real one lacks, and can choose the wrong order."], "caution": "The crystal's structure or ground state is in some doubt; see the notes after the results.", "structure": {"cell": {"a": 9.519, "b": 9.454, "c": 9.746}, "sites": [["Y", "8l", 0, 0.1799, 0.1711], ["Y", "8m", 0.3135, 0, 0.2504], ["Y", "8n", 0.3229, 0.2695, 0], ["Co", "4e", 0.1683, 0, 0], ["Co", "4i", 0, 0, 0.3908], ["Pd", "2b", 0, 0.5, 0.5], ["Pd", "2d", 0.5, 0, 0.5]], "relaxed_in": "r²SCAN", "starting_structure": "a calculated one from the Alexandria database"}, "values": {"plasma_frequency_eV": 1.53, "rms_fermi_velocity_1e5_m_per_s": 1.6, "resistivity_times_mean_free_path_1e-16_ohm_m2": 36.6, "lowest_plasma_frequency_eV": 1.44, "highest_plasma_frequency_eV": 1.61, "resistivity_times_mean_free_path_along_best_axis_1e-16_ohm_m2": 31.9, "resistivity_times_mean_free_path_along_worst_axis_1e-16_ohm_m2": 45.6, "spin_polarisation_of_current_percent": -6}, "ground_state": {"method": "r²SCAN", "program": "dft", "energy_above_hull_meV_per_atom": 44, "magnetic_order": "ferrimagnetic", "kind_of_order_is_decided_in_this_method": false}, "notes_on_the_results": {"notes": ["The plasma frequency is 1.61 eV along c, 1.54 along b and 1.44 along a, with a root mean square of 1.53.", "The resistivity times λ is 31.9 × 10⁻¹⁶ Ω m² along c, 34.9 along b and 45.6 along a, with a harmonic mean of 36.6.", "The mean plasma frequency is 1.05 eV for the majority spin and 1.11 eV for the minority spin, which add in squares. In these sums the two spins have 0.48 and 0.38 states per eV and atom, with root-mean-square velocities of 1.46 and 1.75 × 10⁵ m/s. With one relaxation time, the current's spin polarisation is 6%, in favour of the minority spin.", "The remaining notes are on the crystal's structure and ground state.", "The magnetic order is undecided, since the lowest states are too close to rank with confidence."]}, "run_times": {"this_property": ["r²SCAN single point with band energies, 8 runs (18 atoms, 6×6×6 k-mesh, spin-polarised): from 1.7 min (bands at 38 k-points) to 3.8 min (bands at 296 k-points) on 16 vCPUs (Intel Xeon), summing to 23 min.", "BoltzTraP2, band interpolation and Boltzmann transport, 4 runs (18 atoms): from 4 s (20 bands, 38 irreducible k-points) to 7 s (21 bands, 591 irreducible k-points) on 4 vCPUs (AMD EPYC), summing to 19 s.", "Together these used 6.0 vCPU-hours."]}}